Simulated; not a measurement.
{"formula": "K3Gd(PO4)2", "space_group": "P2_1/m", "property": "magnetic ground state among collinear orders", "method": {"name": "r²SCAN", "program": "dft", "known_error": "On compounds whose moments are Gd's in our tests, it told rightly whether a magnet has a net moment or is an antiferromagnet in 74 of 88, and gave a net moment to 14 of the 68 antiferromagnets. Its competing phases and elements may have used one too. Put on one zero, their energies agreed within 0.13 meV per atom in nine of ten, but about one magnetic run in fifty ended in another state."}, "notes": ["The moments are spins alone, and a site's is that within a sphere whose radius is about 0.4 of its atom's shortest bond.", "The gap in r²SCAN is typically 20 to 30% too narrow, by our tests."], "caution": "Some of these results are doubtful; see the notes after them.", "structure": {"cell": {"a": 7.394, "b": 5.634, "c": 9.44, "beta": 90.82}, "sites": [["K", "2e", 0.0059, 0.25, 0.1906], ["K", "2e", 0.299, 0.25, 0.918], ["K", "2e", 0.8642, 0.25, 0.5908], ["Gd", "2e", 0.5064, 0.25, 0.2904], ["P", "2e", 0.3104, 0.25, 0.5734], ["P", "2e", 0.7321, 0.25, 0.9116], ["O", "2e", 0.2164, 0.25, 0.4258], ["O", "2e", 0.515, 0.25, 0.546], ["O", "2e", 0.6744, 0.25, 0.0684], ["O", "2e", 0.9374, 0.25, 0.8984], ["O", "4f", 0.2562, 0.0264, 0.6578], ["O", "4f", 0.3471, 0.5266, 0.1627]], "relaxed_in": "r²SCAN", "starting_structure": "a measured one from the Crystallography Open Database"}, "values": {"magnetic_order": "ferromagnetic", "kind_of_order_is_decided_in_this_method": false, "net_moment_μB_per_formula_unit": 7.0, "magnetisation_T": 0.41, "site_moments_μB": {"Gd": 6.86}, "list_of_orders": [{"order": "spins opposed in half of the Gd–Gd pairs at 4.86 Å, half at 6.16 Å and none at 7.39 Å", "energy_meV_per_magnetic_atom": -0.1}, {"order": "spins opposed in half of the Gd–Gd pairs at 4.86 Å, half at 6.16 Å and all at 7.39 Å", "energy_meV_per_magnetic_atom": -0.1}, {"order": "spins opposed in all of the Gd–Gd pairs at 4.86 Å, all at 6.16 Å and none at 7.39 Å", "energy_meV_per_magnetic_atom": -0.1}, {"order": "spins opposed in all of the Gd–Gd pairs at 4.86 Å, all at 6.16 Å and all at 7.39 Å", "energy_meV_per_magnetic_atom": -0.1}, {"order": "parallel spins", "energy_meV_per_magnetic_atom": 0}]}, "measured": ["Measured: saturation moment per atom 0.4807 μB (powder, in a saturating field, 1.8 K, saturation of M(H) up to 7 T)."], "ground_state": {"method": "r²SCAN", "program": "dft", "energy_above_hull_meV_per_atom": 0}, "notes_on_the_results": {"notes": ["By their coarse meshes of k-points, the list's energies can be several meV off.", "The lowest orders that were compared lie within 1 meV per magnetic atom of each other, so in this method the crystal would order only below about 10 K, if at all, unless other pairs of spins couple more strongly.", "The magnetic order is undecided, since the lowest states are too close to rank with confidence. One of them has opposed spins and no net moment, and the values are for another.", "No state is clearly lower than this one, of those found from ten collinear starts. The list's distances and energies, per Gd, are from rougher runs with fewer k-points, on the structure relaxed from parallel spins. With the two compared states relaxed and with the full k-points, the lowest of them lies 0.1 meV per Gd below this state, which is too little to count. The list leaves out further states, from 0.0 up."]}}